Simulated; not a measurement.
{"formula": "Zr2Cr4Si5", "space_group": "Ibam", "property": "surface energy and work function", "of": {"face": "(1 1 0)", "terminations": ["Si, with Si at 0.16 Å beneath it as cut", "Si, with Si at 0.39 Å and 3 Cr at 0.74 Å beneath it as cut"]}, "method": {"name": "r²SCAN on a slab", "program": "dft", "known_error": "In our r²SCAN tests on four faces of Fe and Ni, work functions were 0.25 to 1.0 eV too low, and Fe's mean surface energy matched measurement; other magnets' are untested."}, "notes": ["The slab was started in the crystal's magnetic order, and no other was tried at the face.", "The surface stress is rough: in our test on one face of a metal, it went from 0.8 to 1.9 N/m with the mesh and the thickness.", "The moments are sizes, for each element's outermost atoms, however deep those lie. Each is within a sphere whose radius is about 0.4 of its atom's shortest bond, so a change in that bond at the face changes the value by that alone.", "The slab's two sides differ, so its energy and stress are their means, and any pair of numbers is in the order of the terminations.", "The slab is bare and stoichiometric. A learned potential (PET-OMat) chose its cut and starting positions, from which r²SCAN relaxed it, with its middle held. A reconstruction may have been missed, and no other thickness was tried.", "The remaining notes are on the crystal's structure and ground state.", "r²SCAN puts the magnetic metals Cr, Fe and Co too low in energy beside many of their compounds, so one that has been made can seem unstable, most of all where that element is among its competing phases.", "r²SCAN can give a metal moments that are too large, or that the real one lacks, and can choose the wrong order."], "caution": "The crystal's structure or ground state is in some doubt; see the notes after the results.", "values": {"mean_surface_energy_J_per_m2": 1.82, "work_function_eV": [5.05, 4.92], "mean_tensile_surface_stress_averaged_over_directions_N_per_m": 1.1, "outer_atoms_move_out_from_slab_middle_A": [{"Si": 0.07}, {"Si": -0.02}], "moment_within_spheres_of_topmost_atoms_μB": [{"Cr": {"least": 2.25, "greatest": 2.67}}, {"Cr": {"least": 2.71, "greatest": 3.04}}], "their_moment_within_spheres_in_the_crystal_μB": [{"Cr": 1.84}, {"Cr": 1.84}]}, "structure": {"cell": {"a": 7.671, "b": 16.182, "c": 4.983}, "sites": [["Zr", "8j", 0.1226, 0.1416, 0], ["Cr", "8g", 0, 0.3098, 0.25], ["Cr", "8j", 0.2456, 0.4391, 0], ["Si", "4a", 0, 0, 0.25], ["Si", "8j", 0.0744, 0.5633, 0], ["Si", "8j", 0.2062, 0.7882, 0]], "relaxed_in": "r²SCAN", "starting_structure": "a measured one from the Crystallography Open Database", "slab": {"atoms": 44, "thickness_A": 13.9, "surface_cell": {"a": 4.98, "b": 9.29, "gamma": 105.4}}}, "ground_state": {"method": "r²SCAN", "program": "dft", "energy_above_hull_meV_per_atom": 18, "magnetic_order": "antiferromagnetic"}, "notes_on_the_results": {"notes": ["The cut breaks 26.9 Cr–Si (2.40 to 2.83 Å), 9.0 Zr–Cr (3.24 to 3.26 Å), 6.7 Si–Si (2.34 to 2.74 Å), 6.7 Zr–Si (2.65 to 2.71 Å) and 4.5 Cr–Cr (3.08 Å) bonds per nm², for the two new faces together.", "The remaining notes are on the crystal's structure and ground state.", "In its magnetic order, a distortion shifts atoms by up to 0.03 Å, which is averaged out in the structure that is given."]}, "run_times": {"this_property": ["The learned potential PET-OMat, first guess at the structure, which DFT may not use (22 atoms): 8 s on 4 vCPUs (AMD EPYC).", "The learned potential PET-OMat, screening and relaxations of candidate slabs, 5 runs: from 53 s (at most 96 atoms, 1 face) to 5.9 min (at most 96 atoms, 12 faces) on 16 vCPUs, summing to 12 min.", "r²SCAN relaxation in a fixed cell, 4 runs (spin-polarised, cell with vacuum): from 2.4 min (44 atoms, 40 k-points, 6 steps) to 5.0 min (66 atoms, 16 k-points, 6 steps) on 16 vCPUs (AMD EPYC), summing to 14 min.", "r²SCAN single point, 7 runs (spin-polarised): from 3.0 min (44 atoms, 88 k-points, cell with vacuum) to 5.6 min (66 atoms, 36 k-points, cell with vacuum) on 16 vCPUs (AMD EPYC), summing to 29 min.", "Together these used 15 vCPU-hours.", "These runs were for 4 cuts of its faces together."]}}